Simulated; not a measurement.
{"formula": "C7H6Cl2OS", "space_group": "P2_12_12_1", "property": "band gap", "method": {"name": "HSE06, without phonons or spin–orbit coupling, but for the values that name the coupling", "program": "dft", "known_error": "In our tests on crystals of molecules or rare-gas atoms, HSE06's gap was 2 to 4.6 eV narrower than our G₀W₀'s and 3.8 narrower than one measured band gap, though 0.3 above one edge of absorption."}, "notes": ["HSE06's band edges were sought on its k-mesh, at points where the ground state's bands lie at or near their edges, and where its own levels pointed to a narrower gap. So a place that symmetry doesn't fix is usually taken from those bands, and is only rough.", "Coordinates of k are in the reciprocal axes of the conventional cell."], "values": {"band_gap_eV": 4.45, "gap_type": "indirect, but nearly direct", "valence_top_at": "zone-boundary point k = (0.5, 0, 0)", "conduction_bottom_at": "near k = (0.37, 0, 0)", "least_direct_gap_eV": 4.48, "least_direct_gap_at": "near k = (0.46, 0, 0)", "band_gap_with_spin_orbit_eV": 4.45}, "structure": {"cell": {"a": 4.491, "b": 9.126, "c": 20.335}, "sites": [["C", "4a", 0.0444, 0.1195, 0.4124], ["C", "4a", 0.0657, 0.8543, 0.4232], ["C", "4a", 0.1526, 0.9937, 0.4426], ["C", "4a", 0.1343, 0.34, 0.1286], ["C", "4a", 0.156, 0.605, 0.1391], ["C", "4a", 0.2244, 0.4817, 0.2898], ["C", "4a", 0.2395, 0.4653, 0.1595], ["H", "4a", 0.1141, 0.2265, 0.4294], ["H", "4a", 0.0636, 0.3922, 0.2879], ["H", "4a", 0.1527, 0.7585, 0.448], ["H", "4a", 0.1262, 0.5894, 0.2827], ["H", "4a", 0.2106, 0.2331, 0.1446], ["H", "4a", 0.248, 0.701, 0.1631], ["O", "4a", 0.0825, 0.209, 0.7676], ["S", "4a", -0.0008, 0.551, 0.7256], ["Cl", "4a", 0.0876, 0.5219, 0.8668], ["Cl", "4a", 0.1001, 0.9884, 0.0076]], "relaxed_in": "r²SCAN+rVV10", "starting_structure": "a measured one from the Crystallography Open Database"}, "ground_state": {"method": "r²SCAN+rVV10", "program": "dft", "energy_above_hull_meV_per_atom": 262, "band_gap_eV": 3.59, "magnetic_order": "none"}, "notes_on_the_results": {"notes": ["At their nearest, the two edges' k-points lie 0.18 Å⁻¹ apart.", "Spin–orbit coupling doesn't change the gap in r²SCAN on this structure, and so is taken not to change HSE06's.", "The remaining notes are on the crystal's structure and ground state.", "Its volume ends 6% smaller than in the measured structure from which it began. The calculation leaves out thermal and zero-point expansion."]}, "run_times": {"this_property": ["HSE06 single point with band energies (68 atoms, 10 k-points, bands at 8 k-points): 97 s on 32 vCPUs (Intel Xeon).", "r²SCAN single point (68 atoms, 12 k-points): 55 s on 4 vCPUs (Intel Xeon).", "r²SCAN single point (68 atoms, 56 k-points): 82 s on 16 vCPUs (Intel Xeon).", "r²SCAN single point with band energies, 3 runs (68 atoms, 12 k-points): from 43 s (bands at 8 k-points) to 59 s (bands at 16 k-points) on 16 vCPUs (Intel Xeon), summing to 2.7 min.", "r²SCAN+SOC single point with band energies (68 atoms, 12 k-points, with a search for the band edges over many further k-points): 8.3 min on 16 vCPUs (Intel Xeon).", "Together these used 4.2 vCPU-hours.", "Of these, the runs added for a study of the band edges with spin–orbit coupling (methods run: r²SCAN, r²SCAN+SOC) used 3.4 vCPU-hours.", "A calculation may also rest on runs that weren't added for it."]}}